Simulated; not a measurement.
{"formula": "Ca2BeSi2O7", "space_group": "P-42_1m", "property": "band gap", "method": {"name": "HSE06, without phonons or spin–orbit coupling, but for the values that name the coupling", "program": "dft"}, "notes": ["HSE06's band edges were sought on its k-mesh, at points where the ground state's bands lie at or near their edges, and where its own levels pointed to a narrower gap. So a place that symmetry doesn't fix is usually taken from those bands, and is only rough.", "Coordinates of k are in the reciprocal axes of the conventional cell."], "values": {"band_gap_eV": 6.89, "gap_type": "indirect", "valence_top_at": "near k = (0.32, 0.26, 0.5)", "conduction_bottom_at": "Γ", "least_direct_gap_eV": 7.16, "least_direct_gap_at": "Γ", "band_gap_with_spin_orbit_eV": 6.89}, "structure": {"cell": {"a": 7.411, "c": 4.984}, "sites": [["Ca", "4e", 0.164, 0.664, 0.4872], ["Be", "2a", 0, 0, 0], ["Si", "4e", 0.3526, 0.8526, 0.0397], ["O", "2c", 0, 0.5, 0.8338], ["O", "4e", 0.3598, 0.8598, 0.7185], ["O", "8f", 0.0863, 0.1647, 0.8185]], "relaxed_in": "r²SCAN", "starting_structure": "a measured one from the Crystallography Open Database"}, "ground_state": {"method": "r²SCAN", "program": "dft", "energy_above_hull_meV_per_atom": 0, "band_gap_eV": 5.8, "magnetic_order": "none"}, "notes_on_the_results": {"notes": ["Spin–orbit coupling doesn't change the gap in r²SCAN on this structure, and so is taken not to change HSE06's."], "on_the_method": {"known_error": "In our tests on 19 crystals other than halides to which it gave over 6 eV, HSE06 missed the measured gap, mostly an edge of absorption, by 0.65 eV on average, and was usually too narrow."}}, "run_times": {"this_property": ["HSE06 single point with band energies (24 atoms, 36 k-points, bands at 5 k-points): 28 s on 16 vCPUs (AMD EPYC).", "r²SCAN+SOC single point with band energies (24 atoms, 45 k-points, with a search for the band edges over many further k-points): 49 s on 16 vCPUs (AMD EPYC).", "Together these used 21 vCPU-minutes.", "Of these, the runs added for a study of the band edges with spin–orbit coupling (methods run: r²SCAN+SOC) used 13 vCPU-minutes.", "A calculation may also rest on runs that weren't added for it."]}}